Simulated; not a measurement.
{"formula": "Ca3SnO", "space_group": "Pm-3m", "property": "electronic permittivity and Born charges", "method": {"name": "HSE06 perturbation theory, with the ions held, on the structure from r²SCAN", "program": "dft", "known_error": "In our tests of HSE06 on 19 crystals without moments, the electronic permittivity was typically 2% from the measured one, and at worst 35% too low."}, "notes": ["The indices and the reflectance, at normal incidence, hold well below the gap and above the vibrations, and the polarisability is by Clausius and Mossotti's relation.", "Tensors have x along a and y in the plane of a and b, and a Born tensor is that of the atom at its site's listed position, with a row for each direction of the field.", "The structure's stability wasn't tested in HSE06.", "The remaining notes are on the crystal's structure and ground state.", "With spin–orbit coupling a gap in r²SCAN is usually too narrow, so it needn't be nearer the real one than the gap without."], "caution": "Some of these results are doubtful; see the notes after them.", "values": {"electronic_permittivity": 14.1, "refractive_index": 3.76, "principal_refractive_indices": [3.758, 3.758, 3.758], "birefringence": 0.0, "reflectance_below_the_gap": 0.336, "electronic_polarisability_Å3_per_formula_unit": 21.7, "electronic_permittivity_tensor": [[14.1, 0, 0], [0, 14.1, 0], [0, 0, 14.1]], "born_charges_e": [{"site": "Ca", "mean": 2.33, "tensor": [[1.73, 0, 0], [0, 2.63, 0], [0, 0, 2.63]]}, {"site": "Sn", "mean": -3.74}, {"site": "O", "mean": -3.27}]}, "structure": {"cell": {"a": 4.817}, "sites": [["Ca", "3c", 0, 0.5, 0.5], ["Sn", "1a", 0, 0, 0], ["O", "1b", 0.5, 0.5, 0.5]], "relaxed_in": "r²SCAN", "starting_structure": "a measured one from the Crystallography Open Database"}, "ground_state": {"method": "r²SCAN", "program": "dft", "energy_above_hull_meV_per_atom": 0, "magnetic_order": "none"}, "notes_on_the_results": {"notes": ["Where the gap without exact exchange is narrow or closed, as it is here, HSE06's electronic permittivity can be far off.", "Spin–orbit coupling closes the gap in r²SCAN, so these values, which leave it out, may be far off.", "The remaining notes are on the crystal's structure and ground state.", "In r²SCAN, a gap as narrow as this crystal's is often half the real one, or less."]}, "run_times": {"this_property": ["HSE06 single point (5 atoms, 5×5×5 k-mesh): 7 s on 16 vCPUs (AMD EPYC).", "HSE06 DFPT permittivity and Born charges with their ground state (5 atoms, 5×5×5 k-mesh, 12×12×12 k-mesh for the field's response in a reduced basis, 3×3×3 k-mesh for the exact exchange in that response): 2.6 min on 16 vCPUs (AMD EPYC).", "Together these used 43 vCPU-minutes."]}}